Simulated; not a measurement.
{"formula": "SnClF", "space_group": "Pnma", "property": "relaxed structure and formation energy", "method": {"name": "r²SCAN+rVV10", "program": "our DFT code", "known_error": "On crystals of molecules or chains in our tests, it missed measured formation enthalpies by 0.07 eV per atom and volumes by 3% on average; but in 131 F-rich crystals, r²SCAN+rVV10, mostly without a U, made every volume smaller than the measured one, by 6% on average. Its competing phases and elements may have used any of our builds. Put on one zero, their energies agreed within 0.13 meV per atom in nine of ten, but about one magnetic run in fifty ended in another state."}, "notes": ["A learned potential took the relaxation's first steps, and DFT finished it. No distortion of lower symmetry was looked for, except any that an order of spins or orbitals brings, so the crystal may be unstable against one.", "The values with spin–orbit coupling rest on a further run, with no atom moved. All the others leave it out. In our tests on six compounds, our DFT code and VASP differed by 0.01 eV per atom on average in the coupling's effect on the formation energy.", "The hull is built from a list of measured and predicted phases of these elements, in the same method. Most of those were relaxed by a learned potential and then loosely by DFT, which in a few left the potential's cell as it was.", "The formation energy is relative to grey Sn, Cl₂ molecules and F₂ molecules.", "The gap of a halide in r²SCAN+rVV10 is typically 25 to 35% too narrow, by our tests."], "caution": "Some of these results are doubtful; see the notes after them.", "values": {"formation_energy_eV_per_atom": -1.855, "energy_above_hull_meV_per_atom": 0, "cohesive_energy_eV_per_atom": 3.74, "band_gap_eV": 3.61, "gap_is_direct": false, "least_direct_gap_eV": 3.63, "density_g_per_cm3": 4.35, "volume_Å3_per_atom": 22.05, "magnetic_order": "none", "formation_energy_with_spin_orbit_eV_per_atom": -1.845, "band_gap_with_spin_orbit_eV": 3.57, "least_direct_gap_with_spin_orbit_eV": 3.59, "dimensions_of_bonding": 1, "is_polar": false, "nearest_neighbours_Å": {"Sn–F": 2.22, "Sn–Cl": 2.53}, "neighbours": {"Sn": "3 F (1 at 2.22 and 2 at 2.36 Å) and 3 Cl (1 at 2.53 and 2 at 3.24 Å) [2 more Cl at 3.59 Å]", "Cl": "3 Sn (1 at 2.53 and 2 at 3.24 Å)", "F": "3 Sn (1 at 2.22 and 2 at 2.36 Å)"}, "shortest_distances_of_other_pairs_Å": {"Sn–Sn": 3.81}, "lowest_mixture_of_other_formulas": [{"formula": "Sn2ClF3", "space_group": "P2_13", "share_of_atoms": 0.667, "formation_energy_eV_per_atom": -2.167, "structure_is_from": "the Materials Project"}, {"formula": "SnCl2", "space_group": "Pnma", "share_of_atoms": 0.333, "formation_energy_eV_per_atom": -1.218, "structure_is_from": "the Materials Project"}], "energy_above_that_mixture_meV_per_atom": -5}, "measured": ["Measured at an unlisted temperature: a = 6.126 Å, b = 4.365 Å and c = 10.136 Å (Geneys et al., Acta Crystallographica B 32, 3199, 1976; COD 2107070). The relaxed volume is 2.4% smaller. In the measured cell, the relaxed fractional coordinates put every atom within 0.06 Å of its measured place.", "Measured: volume 22.59 Å³/atom (diffraction)."], "structure": {"cell": {"a": 6.039, "b": 4.32, "c": 10.141}, "sites": [["Sn", "4c", 0.2117, 0.25, 0.0893], ["Cl", "4c", 0.3958, 0.25, 0.865], ["F", "4c", 0.3956, 0.25, 0.5224]], "relaxed_in": "r²SCAN+rVV10", "before_relaxation": {"source": "a measured one from the Crystallography Open Database", "space_group": "Pnma", "cell": {"a": 6.126, "b": 4.365, "c": 10.136}, "sites": [["Sn", "4c", 0.2122, 0.25, 0.0861], ["Cl", "4c", 0.3947, 0.25, 0.8638], ["F", "4c", 0.4027, 0.25, 0.5195]]}}, "notes_on_the_results": {"notes": ["Through its 3 Cl and 3 F, Sn shares edges with 6 Sn.", "The strongest bonds, judged by their lengths, form chains, and the shortest contact between those is Cl–F at 3.23 Å.", "Learned potentials relaxed some other structures of this formula and put them higher, and DFT didn't calculate them, so one may still be lower. The nearest is in space group P4/nmm, and is estimated to lie about 25 meV per atom higher.", "The relaxed crystal is itself among the listed phases, one from the Materials Project, and the Materials Project or the COD lists a sample in its space group.", "No moments survive from a start with parallel spins.", "The band gap is indirect, from a point near k = (0, 0.19, 0) to a point near k = (0, 0.36, 0). At their nearest, the two edges' k-points lie 0.24 Å⁻¹ apart. The least direct gap lies at a point near k = (0, 0.34, 0). Here k is in the reciprocal axes of the conventional cell."]}, "run_times": {"relaxation_and_ground_state": ["Our DFT code, r²SCAN+rVV10 single point, 2 runs (12 atoms): 7 s (24 k-points) and 10 s (36 k-points, spin-polarised) on 4 vCPUs (AMD EPYC).", "Our DFT code, r²SCAN+rVV10 relaxation (12 atoms, 36 k-points, 8 steps): 15 s on 4 vCPUs (AMD EPYC).", "Our DFT code, r²SCAN+rVV10 relaxation (12 atoms, 140 k-points, 2 steps): 6 s on 16 vCPUs (AMD EPYC).", "Our DFT code, r²SCAN+rVV10 single point with band energies (12 atoms, 36 k-points, bands at 80 k-points): 5 s on 16 vCPUs (AMD EPYC).", "Our DFT code, r²SCAN+rVV10 single point with band energies, 2 runs (12 atoms, 36 k-points): 10 s (bands at 13 k-points) and 12 s (bands at 21 k-points) on 4 vCPUs (AMD EPYC).", "Our DFT code, r²SCAN+rVV10+SOC single point with band energies (12 atoms, 24 k-points, bands at 15 k-points): 7 s on 16 vCPUs (AMD EPYC).", "Together these used 8.4 vCPU-minutes."]}}